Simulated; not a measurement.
{"property": "XPS core-level shifts at a defect", "host": "monoclinic ZrO₂", "formula": "ZrO2", "space_group": "P2_1/c", "defect": "Nb on a site of Zr next to an interstitial O", "symbol": "Nb_Zr–O_i(-1)", "charge": -1, "series": ["Core-level shifts of Nb in monoclinic ZrO₂", "Core-level shifts of the host's atoms around a guest on a site of Zr next to an interstitial O in monoclinic ZrO₂"], "method": "Every value is calculated by DFT, and not measured, in the plane-wave PAW program VASP 6.6.1. The cell has 144 sites, on a lattice from r²SCAN in our DFT code, with one mean-value k-point, a cutoff of 410 eV and the PAW files Nb_sv, O and Zr_sv. The start is the lowest state of this charge in an earlier search of many sites, shapes and spins, in r²SCAN and HSE06. Its relaxation is in the meta-GGA r²SCAN, as a closed shell. That state's bonds, charges and core levels are used to choose at most three atoms, within 5.5 Å of the defect. On that structure, r²SCAN, the screened hybrid HSE06 and the GGA PBEsol give each one's binding energy as the difference of two total energies (ΔSCF), without and with a whole core hole. Its electron leaves the cell, the valence electrons relax, and the atoms and the other core electrons are held. The hole has no spin, and there is no spin–orbit coupling. Such an energy holds a constant of the PAW file, so only its shift is given, from a reference in the same supercell. Our own code aligns each cell with the perfect one by its far atoms' core levels, and takes out the potential of a charged defect's images, as Kumagai and Oba's point charges (Phys. Rev. B 89, 195205) in the crystal's calculated static permittivity. Bader charges are from critic2, with the smooth valence density summed in the whole density's basins, so they can differ from all-electron ones. The warm-ups start from neutral atoms' density, which in a charged cell draws a harmless warning from VASP's mixer (BRMIX).", "definitions": "A positive shift is to a higher binding energy. It's that between two peaks of one sample, with one Fermi level, in the limit of few defects. A defect that moves the Fermi level also moves all the peaks together, which isn't counted. A charged defect's own potential is counted, with no screening by free carriers or by a nearby defect of the other sign. The initial-state part is from the Kohn–Sham core level in the ground state, and the screening part is the rest, which is negative where the electrons screen the hole better than at the reference. The final state is the one that an SCF with a closed shell reached, and there are no satellites, widths or intensities. Few atoms lie beside a dilute defect, so a shift doesn't show that its peak could be seen. A small v is a vacancy.", "lab_check": "This method missed its lab check, whose mark was a mean miss of 25%. On 36 shifts of a host's atom with one or two known bonds changed, r²SCAN's mean miss was 0.63 eV, or 56% of the measured shifts' mean size (59% in HSE06 and 52% in PBEsol). Of the 34 that were measured at 0.3 eV or more, it gave 33 the right sign and 1 almost no shift, but it gave the smaller shift of Si–H in silicon the wrong sign. All are lines of O, C, Si, Ge or As, so no metal's line was checked, and none was measured at a lone defect in a bulk crystal. They are of the same bond at a surface, at an interface or in a film, where its strain, screening and charge differ. Our shift was too large in 13 of the 14 where our defect was charged (mostly O–H), and too small in 15 of the 22 where it was neutral. On 6 shifts between two forms of a guest, mostly in heavily doped or implanted samples, r²SCAN's mean miss was 2.55 eV (89%), with every sign right. Most of that miss is from two shifts in SiO₂ between forms of opposite charge, which it made about 2.5 times too large.", "known_error": "In our tests in r²SCAN, a cell about twice as large moved 35 shifts at 16 charged defects by a mean 0.02 eV (1.5% of their mean size) and at most 0.08, and 12 shifts at 6 neutral ones by a mean 0.04 eV (6%) and at most 0.15, at a deep defect in silicon. A cutoff of 600 eV with harder PAW files for the light elements moved 20 shifts by a mean 0.01 eV (0.7%). Like atoms' core levels in the perfect cells differ by up to 0.04 eV, and mostly by under 0.01, so a shift of under 0.1 eV means little. Searching 61 defects again, with three times the random moves, found a lower state at 7 of their 183 stable charges (4%).", "lines": [{"line": "Nb 3d", "atom": "Nb1", "which": "the defect's own Nb", "neighbours_in_r²SCAN": "8 O at 1.94 to 2.48 Å", "Bader_charge_in_r²SCAN_e": 2.78, "against": "the line of Nb_Zr(+1) in the same crystal", "shift_eV": {"r²SCAN": -0.7, "HSE06": -0.76, "PBEsol": -0.66}, "agreement_between_methods": "The three methods agree on the sign. They span 0.10 eV, or 14% of their mean size.", "parts_in_r²SCAN_eV": {"initial_state": -0.62, "screening": -0.08}, "alignment_and_images_included_in_r²SCAN_eV": -0.26, "reference_sites_in_r²SCAN": [{"neighbours": "7 O at 1.92 to 2.26 Å", "Bader_charge_e": 2.83}]}, {"line": "O 1s", "atom": "O2", "which": "part of the defect itself, on no site of O's own or sharing one", "neighbours_in_r²SCAN": "1 Nb at 2.01 Å, 2 Zr at 2.18 to 2.25 Å and 5 O at 2.30 to 2.59 Å", "Bader_charge_in_r²SCAN_e": -1.21, "against": "the mean line of O's sites in the perfect crystal", "shift_eV": {"r²SCAN": -0.84, "HSE06": -0.85, "PBEsol": -0.79}, "agreement_between_methods": "The three methods agree on the sign. They span 0.06 eV, or 7% of their mean size.", "parts_in_r²SCAN_eV": {"initial_state": -0.5, "screening": -0.34}, "alignment_and_images_included_in_r²SCAN_eV": -0.1, "reference_sites_in_r²SCAN": [{"share": 0.5, "neighbours": "4 Zr at 2.15 to 2.27 Å", "Bader_charge_e": -1.36, "shift_from_the_mean_eV": 0.22}, {"share": 0.5, "neighbours": "3 Zr at 2.05 to 2.16 Å", "Bader_charge_e": -1.3, "shift_from_the_mean_eV": -0.22}]}, {"line": "Zr 3d", "atom": "Zr7", "which": "the Zr whose bonds the defect changes most, or one of several such, which is on or near a site of its own, 2.2 Å from the nearest part of the defect", "neighbours_in_r²SCAN": "8 O at 2.07 to 2.39 Å", "Bader_charge_in_r²SCAN_e": 2.66, "against": "the line of Zr in the perfect crystal", "shift_eV": {"r²SCAN": 0.02, "HSE06": 0.03, "PBEsol": -0.01}, "agreement_between_methods": "The three methods agree that it's within 0.1 eV of zero. They span 0.04 eV.", "parts_in_r²SCAN_eV": {"initial_state": 0.17, "screening": -0.15}, "alignment_and_images_included_in_r²SCAN_eV": -0.1, "reference_sites_in_r²SCAN": [{"neighbours": "7 O at 2.05 to 2.27 Å", "Bader_charge_e": 2.66}]}], "structure_in_r²SCAN": {"shape": "One Nb lies on a 7-fold site of Zr, with 8 O at 1.94 to 2.48 Å. One O lies between the sites, with 1 Nb at 2.01 Å, 2 Zr at 2.18 to 2.25 Å and 6 O at 2.30 to 2.77 Å. Those two atoms are 2.01 Å apart. Of the host's other atoms, these have drawn together: Zr–O from 3.74 to 2.80 Å.", "largest_force_eV_per_Å": 0.03, "triplet_above_the_closed_shell_at_this_structure_and_k_point_eV": 3.37, "nearest_and_most_shifted_atoms": {"columns": "atom, x, y and z (Å from the defect's middle), Bader charge (e), and initial-state shift (eV; Nb 3d, O 1s and Zr 3d) from its own site in the perfect crystal, or for one of the defect's own atoms from its reference", "rows": ["Nb1 0.255 -0.943 0.226 +2.78 -0.62", "O2 -0.255 0.943 -0.226 -1.21 -0.50", "O3 -1.030 -0.308 1.540 -1.20 -0.05", "O4 -1.178 -2.248 -0.088 -1.23 +0.26", "O5 -0.137 -0.788 -1.824 -1.23 -0.02", "O6 2.042 -0.068 -0.645 -1.32 -0.22", "Zr7 -2.199 1.392 0.647 +2.66 +0.17", "Zr8 0.791 1.060 -2.220 +2.66 -0.15", "O9 1.102 -2.501 1.643 -1.34 -0.24", "O10 1.530 -0.010 1.907 -1.33 +0.00", "O11 1.562 -2.705 -0.935 -1.32 -0.31", "O12 -1.373 3.200 0.050 -1.28 -0.30", "O13 1.622 2.586 -0.938 -1.34 -0.18", "O14 -0.870 2.188 -2.627 -1.30 -0.08", "O15 1.121 2.635 1.709 -1.35 -0.22", "O16 -3.053 -0.047 -0.709 -1.37 -0.11", "O17 -3.592 -0.049 1.936 -1.34 -0.27", "O18 2.450 -0.039 -3.292 -1.36 -0.31", "O19 1.991 2.631 -3.560 -1.36 -0.25", "O20 -3.961 2.601 1.680 -1.36 -0.37"]}, "references": {"Nb_Zr(+1)": "One Nb lies on a 7-fold site of Zr, with 7 O at 1.92 to 2.26 Å."}, "primitive_cell_Å": ["5.1534 0.0000 -0.0098", "0.0000 5.2249 0.0000", "-0.8617 0.0000 5.2606"], "supercell_matrix": [[-1, -2, -1], [1, -2, 1], [-2, 1, 1]], "nearest_image_Å": 12.5}, "run_times": ["r²SCAN relaxation in VASP, with core levels and a triplet's single point, 2 runs (144 to 145 atoms): 1,347 to 1,502 s each on 16 vCPUs (AMD EPYC, Intel Xeon).", "r²SCAN relaxation of the perfect cell in VASP, with core levels and Bader charges (144 atoms): 405 s on 16 vCPUs (AMD EPYC).", "r²SCAN single point in VASP, and its Bader charges in critic2, 3 runs (144 to 145 atoms): 184 to 312 s each on 16 vCPUs (AMD EPYC).", "r²SCAN single points without a core hole and with each, in VASP, from a semilocal warm-up, 4 runs (144 to 145 atoms): 577 to 3,385 s each on 16 vCPUs (AMD EPYC, Intel Xeon).", "HSE06 single point without a core hole, in VASP, from a semilocal warm-up, 3 runs (144 to 145 atoms): 890 to 1,351 s each on 16 vCPUs (AMD EPYC, Intel Xeon).", "HSE06 single point with a core hole, in VASP, from a semilocal warm-up, 7 runs (144 to 145 atoms): 1,145 to 1,668 s each on 16 vCPUs (AMD EPYC, Intel Xeon).", "PBEsol single points without a core hole and with each, in VASP, from a semilocal warm-up, 4 runs (144 to 145 atoms): 239 to 628 s each on 16 vCPUs (AMD EPYC, Intel Xeon).", "PBEsol single point without a core hole, in VASP, from a semilocal warm-up (144 atoms): 140 s on 16 vCPUs (AMD EPYC)."]}